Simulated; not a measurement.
{"formula": "Pt6CuIn", "space_group": "P4/mmm", "property": "electric field gradients and quadrupole couplings", "method": {"name": "r²SCAN", "program": "dft", "known_error": "These runs use's own PAW data, which differ from the ground state's."}, "notes": ["The gradients are for atoms at rest. Vzz is the tensor's principal value of largest size. A coupling is the size of eQVzz/h, for the isotope's tabulated quadrupole moment Q (Stone, IAEA, INDC(NDS)-0833, 2021). A site's number counts its element's sites in the structure's order.", "Spin–orbit coupling is left out, which can move the gradients at and beside Pt and In. In our tests it moved some heavy elements' by next to nothing, and Bi's in Bi₂Se₃ by over half."], "caution": "Some of these results are doubtful; see the notes after them.", "values": {"sites": {"Pt1": {"Vzz_1e21_V_per_m2": -5.52, "asymmetry": 0.0, "Vzz_axis": "along c"}, "Pt2": {"Vzz_1e21_V_per_m2": -11.8, "asymmetry": 0.0, "Vzz_axis": "along c"}, "Pt3": {"Vzz_1e21_V_per_m2": -7.94, "asymmetry": 0.07, "Vzz_axis": "at right angles to c"}, "Cu": {"Vzz_1e21_V_per_m2": -0.08, "asymmetry": 0.0, "isotope": "63Cu", "quadrupole_coupling_size_MHz": 0.435, "highest_NQR_line_MHz": 0.217}, "In": {"Vzz_1e21_V_per_m2": 0.37, "asymmetry": 0.0, "isotope": "115In", "quadrupole_coupling_size_MHz": 6.91, "highest_NQR_line_MHz": 1.15}}}, "structure": {"cell": {"a": 3.947, "c": 7.863}, "sites": [["Pt", "1a", 0, 0, 0], ["Pt", "1b", 0, 0, 0.5], ["Pt", "4i", 0, 0.5, 0.2394], ["Cu", "1c", 0.5, 0.5, 0], ["In", "1d", 0.5, 0.5, 0.5]], "relaxed_in": "r²SCAN", "starting_structure": "a calculated one from the Alexandria database"}, "ground_state": {"method": "r²SCAN", "program": "dft", "energy_above_hull_meV_per_atom": 27, "magnetic_order": "none"}, "notes_on_the_results": {"notes": ["By Löwdin's projections in the DFT code, Pt1's d orbitals hold 8.97 electrons, and dxy + dx²−y² − (dxz + dyz)/2 − dz² is +0.08, with z along the axis of Vzz; Pt2's d orbitals hold 9.06 electrons, and dxy + dx²−y² − (dxz + dyz)/2 − dz² is +0.04, with z along the axis of Vzz; Pt3's d orbitals hold 9.01 electrons, and dxy + dx²−y² − (dxz + dyz)/2 − dz² is +0.07, with z along the axis of Vzz. These counts move charge from anions to cations, so they compare only between sites with like neighbours, and to about 0.03 electron. A positive imbalance makes Vzz more positive, but uneven p orbitals, which aren't counted, often outweigh it.", "The gradient at Pt1, Pt2 and Pt3 is what is left of large parts that cancel.", "At Cu and In, a coarser mesh of k-points may change the gradient by up to a quarter, or by 0.04 × 10²¹ V/m² where it is small.", "We haven't compared a gradient at Pt1, Pt2 and Pt3 with measurement, so the known error doesn't cover it."]}, "run_times": {"this_property": ["r²SCAN single point with electric field gradients (8 atoms, 3,150 k-points): 56 s on 4 vCPUs (Intel Xeon).", "r²SCAN single point with electric field gradients on a coarser k-mesh as a check (8 atoms, 1,536 k-points): 60 s on 4 vCPUs (Intel Xeon).", "r²SCAN single point (8 atoms, 810 k-points): 28 s on 4 vCPUs (AMD EPYC).", "Together these used 9.6 vCPU-minutes."]}}